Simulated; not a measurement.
{"formula": "CmCoH4", "space_group": "Cmcm", "property": "electric field gradients and quadrupole couplings", "method": {"name": "r²SCAN", "program": "dft", "known_error": "In our tests on 74 crystals, none a known magnet or with a U, 83 quadrupole couplings lay typically 10% from the measured ones, but small ones can be far off, and in four salts with nearly degenerate d orbitals Fe's Mössbauer splittings were mostly 1.6 to 3 times too large."}, "notes": ["The gradients are for atoms at rest. Vzz is the tensor's principal value of largest size. A coupling is the size of eQVzz/h, for the isotope's tabulated quadrupole moment Q (Stone, IAEA, INDC(NDS)-0833, 2021). A site's number counts its element's sites in the structure's order.", "Spin–orbit coupling is left out, which can move the gradients at and beside Cm. In our tests it moved some heavy elements' by next to nothing, and Bi's in Bi₂Se₃ by over half.", "The gradients are those of the magnetic state, whose order, uneven filling of the orbitals or slight distortion can give a site a gradient or an asymmetry that the structure's symmetry forbids. Where it makes a site's atoms differ, the largest is given. An NQR line leaves out the hyperfine field of that order, which would split it.", "Our tests had no ²H.", "The remaining notes are on the crystal's structure and ground state.", "Nearly all the compounds of Cm from which the hull is built are copies of like elements' compounds, so a missing competing phase is likelier than usual.", "r²SCAN can choose the wrong magnetic order, or give one to a crystal that really has none."], "caution": "The crystal's structure or ground state is in some doubt; see the notes after the results.", "values": {"sites": {"Cm": {"Vzz_1e21_V_per_m2": null}, "Co": {"Vzz_1e21_V_per_m2": 5.62, "asymmetry": 0.02, "Vzz_axis": "along a (towards a neighbouring H)", "isotope": "59Co", "quadrupole_coupling_size_MHz": 57.1, "highest_NQR_line_MHz": 12.2}, "H1": {"Vzz_1e21_V_per_m2": 1.27, "asymmetry": 0.01, "isotope": "2H", "quadrupole_coupling_size_MHz": 0.088, "highest_NQR_line_MHz": 0.066}, "H2": {"Vzz_1e21_V_per_m2": 0.42, "asymmetry": 0.77, "isotope": "2H", "quadrupole_coupling_size_MHz": 0.029, "highest_NQR_line_MHz": 0.027}, "H3": {"Vzz_1e21_V_per_m2": 0.4, "asymmetry": 0.21, "isotope": "2H", "quadrupole_coupling_size_MHz": 0.028, "highest_NQR_line_MHz": 0.022}}}, "structure": {"cell": {"a": 3.661, "b": 11.773, "c": 4.834}, "sites": [["Cm", "4c", 0, 0.3673, 0.25], ["Co", "4c", 0, 0.0958, 0.25], ["H", "4a", 0, 0, 0], ["H", "4c", 0, 0.5906, 0.25], ["H", "8f", 0, 0.1932, 0.0046]], "relaxed_in": "r²SCAN", "starting_structure": "a guess, made by putting other elements into another crystal's structure, with its cell estimated from like compounds, by learned potentials and a fit to DFT's volumes"}, "ground_state": {"method": "r²SCAN", "program": "dft", "energy_above_hull_meV_per_atom": 0, "magnetic_order": "antiferromagnetic"}, "notes_on_the_results": {"notes": ["In 10²¹ V/m², Vzz comes out as +14.0 (asymmetry 0.14) at Cm. That isn't given as a value, since the f shell may be partly filled, and this calculation can't be relied on for which of its orbitals are filled.", "By Löwdin's projections, Co's d orbitals hold 7.89 electrons, and dxy + dx²−y² − (dxz + dyz)/2 − dz² is +0.02, with z along the axis of Vzz. These counts move charge from anions to cations, so they compare only between sites with like neighbours, and to about 0.03 electron. A positive imbalance makes Vzz more positive, but uneven p orbitals, which aren't counted, often outweigh it.", "The remaining notes are on the crystal's structure and ground state.", "In its magnetic order, a distortion strains the crystal by up to 0.2% and shifts atoms by up to 0.01 Å, which is averaged out in the structure that is given.", "Without a U, the gap in r²SCAN of a compound with moments on an open d shell can be several times too narrow."]}, "run_times": {"this_property": ["r²SCAN single point with electric field gradients (24 atoms, 192 k-points, spin-polarised): 25 s on 16 vCPUs (Intel Xeon).", "r²SCAN single point (24 atoms, 192 k-points, spin-polarised): 44 s on 16 vCPUs (Intel Xeon).", "Together these used 18 vCPU-minutes."]}}